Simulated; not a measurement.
{"formula": "V4O3F5", "space_group": "Cm", "property": "magnetic ground state among collinear orders", "method": {"name": "r²SCAN+U (U = 1 eV on V)", "program": "dft", "known_error": "On oxides and halides with a U in our tests, it told rightly whether a magnet has a net moment or is an antiferromagnet in 158 of 184, missed measured ordered moments by 0.3 μB on average, and gave an order to 10 of 11 that really have none. Its competing phases and elements may have used any of our builds. Put on one zero, their energies agreed within 0.13 meV per atom in nine of ten, but about one magnetic run in fifty ended in another state."}, "notes": ["The moments are spins alone, and a site's is that within a sphere whose radius is about 0.4 of its atom's shortest bond.", "A label such as V4 counts that element's sites, in the structure's order.", "In our tests on five chlorides and bromides, the gap in r²SCAN with a U was up to 1.5 eV too narrow. We have tested no fluoride, whose gap may be several eV too narrow.", "With a U, an order of the d orbitals can distort a crystal far more than it really does."], "caution": "Some of these results are doubtful; see the notes after them.", "structure": {"cell": {"a": 8.885, "b": 6.852, "c": 6.122, "beta": 133.39}, "sites": [["V", "2a", 0, 0, 0], ["V", "2a", 0.0099, 0, 0.5414], ["V", "2a", 0.4678, 0, 0.7304], ["V", "2a", 0.5029, 0, 0.2631], ["O", "2a", 0.1753, 0, 0.4373], ["O", "2a", 0.209, 0, 0.9659], ["O", "2a", 0.7957, 0, 0.5465], ["F", "2a", 0.7871, 0, 0.0548], ["F", "4b", 0.4919, 0.197, 0.0008], ["F", "4b", 0.498, 0.1965, 0.5123]], "relaxed_in": "r²SCAN+U (U = 1 eV on V)", "starting_structure": "a calculated one from the Alexandria database"}, "values": {"magnetic_order": "ferromagnetic", "kind_of_order_is_decided_in_this_method": true, "net_moment_μB_per_formula_unit": 9.0, "magnetisation_T": 0.77, "site_moments_μB": {"V4": 1.67, "V3": 1.82, "V2": 1.54, "V1": 1.85, "O3": -0.09, "O2": -0.08, "O1": -0.15}, "list_of_orders": [{"order": "parallel spins", "energy_meV_per_magnetic_atom": 0}, {"order": "spins opposed in none of the V1–V2 pairs at 2.87 Å, none of the V3–V4 pairs at 3.06 Å, none of the V2–V4 pairs at 3.48 Å, none of the V1–V4 pairs at 3.53 Å, none of the V2–V4 pairs at 3.56 Å, none of the V1–V4 pairs at 3.56 Å and all of the V2–V3 pairs at 3.72 Å", "energy_meV_per_magnetic_atom": 2.3}, {"order": "spins opposed in none of the V1–V2 pairs at 2.87 Å, all of the V3–V4 pairs at 3.06 Å, all of the V2–V4 pairs at 3.48 Å, none of the V1–V4 pairs at 3.53 Å, none of the V2–V4 pairs at 3.56 Å, all of the V1–V4 pairs at 3.56 Å and half of the V2–V3 pairs at 3.72 Å", "energy_meV_per_magnetic_atom": 26}, {"order": "spins opposed in all of the V1–V2 pairs at 2.87 Å, all of the V3–V4 pairs at 3.06 Å, all of the V2–V4 pairs at 3.48 Å, all of the V1–V4 pairs at 3.53 Å, none of the V2–V4 pairs at 3.56 Å, none of the V1–V4 pairs at 3.56 Å and all of the V2–V3 pairs at 3.72 Å", "energy_meV_per_magnetic_atom": 49}]}, "ground_state": {"method": "r²SCAN+U", "program": "dft", "energy_above_hull_meV_per_atom": 39}, "notes_on_the_results": {"notes": ["By their coarse meshes of k-points, the list's energies can be several meV off.", "The crystal's relaxation began in space group Imm2 with 12 atoms in the primitive cell, and didn't keep that symmetry.", "This is the lowest state found from 38 collinear starts. The list's distances and energies, per V, are from rougher runs with fewer k-points, on the structure relaxed from parallel spins. With the two compared states relaxed and with the full k-points, the best other state lies 2.3 meV per V higher. The list leaves out further states, from +31 up.", "The electrons with a U may settle in several states, and this is the lowest that a search found in this cell. The orbitals with a U have less symmetry than the starting structure, and the atoms were free to follow. A run that starts from free atoms' orbitals, with high parallel spins, ends instead in another insulating state. That lies 6 meV per atom above the lowest state that a search of the orbitals finds, with both on a starting guess that a learned potential had relaxed and DFT hadn't."]}}